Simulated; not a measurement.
{"title": "A matched pair for the selective deposition of HfO₂: Hf(MeCp)₂Me(OMe), with no inhibitor, on Cu(111) and on HfO₂", "precursor": "Hf(MeCp)₂Me(OMe) [methoxo(methyl)bis(methylcyclopentadienyl)hafnium]", "series": ["Selective deposition: each precursor, with no inhibitor, on two surfaces. The first is bare Cu(111), and the second is amorphous HfO₂ with 6.7 OH per nm²", "Selective deposition: Hf(MeCp)₂Me(OMe) [methoxo(methyl)bis(methylcyclopentadienyl)hafnium], with no inhibitor, on two surfaces. The first is bare Cu(111), and the second is each member in turn"], "method": "Plane-wave PAW DFT, on periodic slabs. Learned potentials quenched any glass and proposed the poses and paths, and r²SCAN+rVV10 refined the lowest, so it gives the structures, bond lengths and charges. The other functionals' energies are single points on those structures, with hybrids only where the slab has a gap. A lower pose or path may exist, and only a few sorts of first reaction were searched.", "known_errors": "Such calculations failed our test of whether they predict a measured selectivity. A kinetic rule, which we fixed beforehand, turned their energies into a call of growth on one surface, on the other, or with no selectivity. It was right for 22 of 50 published cases (44%), where always saying “no selectivity” is right for 25. Of the 25 selective cases it got 6 and had 3 backwards, and it called 9 of the other 25 selective. Where all the functionals agreed it was right for 19 of 38. On 24 further cases it got 11, as does that same guess. This tests the slabs, the energies and that rule together, and says nothing of any one energy's accuracy. The simpler comparisons of rates that are given here weren't tested themselves, and neither they nor the methods' agreement should be read as a forecast of whether or where a film grows. Each surface is one small, ideal patch, which is taken to stay as it is. A rate is that of the most reactive site that was found, however scarce, so a face with few such sites can seem as reactive as one with many. Steps, grain boundaries, dirt, later reactions, the precursor's decomposition in the gas and the growth of nuclei are left out, so a ratio of first steps' rates isn't a film's selectivity. This method's transition states missed our check against measurements: r²SCAN+rVV10 put 18 of 19, mostly of small molecules on silicon and metals, lower against the gas than experiments do, and was off by 0.38 eV on average (76% of their mean size, or 3.7 decades in a rate at 250 °C), and rev-vdW-DF2 by 0.30 eV (59%). A second check judged r²SCAN+rVV10's mean errors by pass marks that we fixed beforehand. Its measurements are mostly of small molecules, and its desorptions mostly of weakly bound ones, near 200 K. The 55 free-energy barriers to desorption from metals were 22% off, mostly too high, which passes, but is no better than guessing one value for all (rev-vdW-DF2 was 30% off, mostly too low, and misses). Without Au and Ag r²SCAN+rVV10's error is 32%, which would miss. The 31 on bare oxides and graphite were 18% off, which passes (rev-vdW-DF2 was 29% off, and misses). The 20 prefactors of desorption were 1.5 decades off, mostly too high, which only just passes, but is no better than guessing one value for all. The 16 free-energy barriers to a first reaction on metals were 26% off, mostly too low, which misses (rev-vdW-DF2 was 26% off, mostly too low, and misses). The 14 free-energy barriers to a layer's decomposition on metals were 51% off, mostly too high, which misses, and is no better than guessing one value for all (rev-vdW-DF2 was 50% off, and misses). The worst was four times too high, in a perfect layer that left its fragments no free site, and 3 more layers gave no value. The 10 chances that a precursor reacts at a collision were 4.2 decades off, too high in 8, which misses, and is no better than guessing one value for all (rev-vdW-DF2 was 4.0 decades off, too high in 8, and misses). About half of those references are our estimates from the dose that saturates a face, whereas the calculation is for its best site. The 12 chances that H₂ or CH₄ reacts at a collision with a metal were 1.6 decades off, too high in 12, which passes (rev-vdW-DF2 was 1.0 decades off, too high in 10, and passes). The 43 full layers' densities were 27% off, which misses. On metals the outcome was right for 42 of 43 molecules that react on heating, and 18 of 27 that leave whole, which misses. Another 5 of its slowest cases hadn't ended. No rate was checked for a precursor of Mo, Ru or Hf, on a native oxide, or for any precursor on a layer.", "definitions": "Energies are electronic ones, in eV, with no zero-point term. A binding energy, a top and a reaction energy count from the surface and the molecule apart, and are negative where they lie lower. A reaction's top is its highest saddle, or what stands in for one, and its products may lie higher still. Its barrier is that top above the whole molecule's bound state, as it's given. No barrier was searched between that state and the gas or a path's start, so the desorption barrier is taken as the binding's size. A reaction's values are those of the site where its path was followed, and its product may lie lower at another. A table of the fastest reaction's rates takes each method's own fastest at each temperature. A star marks what is bound to the surface, and ·H a molecule or ligand that has taken up a hydrogen.", "rates": {"about": "Rates are by transition-state theory, from each named method's energies on r²SCAN+rVV10's structures, with a value for each temperature. The spread is the range of the methods' logarithms. rev-vdW-DF2 and optB88-vdW are close kin, so their agreement shows little. Gases are ideal, with their translation, rigid rotation, symmetry number and spin. Calculated vibrations are r²SCAN+rVV10's harmonic ones, of the whole molecule and of the surface's light atoms that it engages. A small imaginary one counts as real, and any under 50 cm⁻¹ is raised to that. Estimated vibrations come from a rule of ours, which turns a gas's rigid motions into soft vibrations and is fitted to calculated ones, so their prefactors are only typical ones. On 919 calculated states, most of them outside that fit, it misses the free energy's thermal part by 12% on average (about 13-fold in a rate at 280 °C), and by far more with bulky ligands, so it's shifted to match a like calculated state where there is one. Every site is taken to cover 0.2 nm², to match the calculated one, to ignore its neighbours and to trap each molecule that strikes it while it's empty. Desorption follows from that by detailed balance. “At once” marks a constant over kT/h, about 10¹³ s⁻¹, where this theory fails and no spread is given. A reaction's rate is how fast an unreacted site is converted for good, if that were its only reaction. A product can fall back until its by-product leaves, or until a further step uses it up, which is assumed to take a second. Only the time that a site spends unreacted is counted, so a rate can exceed that step's. An H atom that splits off an arriving molecule on a metal is assumed not to return. The rate includes the wait for a molecule, so it can't exceed the collisions, and methods that all reach that limit may still differ on the barrier. Tunnelling, other conformers and a weakly bound molecule's free gliding are left out, so the spread isn't the whole error. These are single steps on an ideal face, and not rates of growth.", "celsius": [150, 250, 350], "pressures_Pa": {"precursor": 10}}, "surfaces": {"Cu(111)": {"is": "bare Cu(111)", "work_function_eV": {"r²SCAN+rVV10": 4.94}}, "HfO₂": {"is": "amorphous HfO₂ with 6.7 OH per nm²", "note": "This is one patch of 1.2 nm² of one glass, whose sites differ from each other and from other patches'.", "slab's_band_edges_from_the_vacuum_eV": {"r²SCAN+rVV10": {"highest_filled": -5.69, "lowest_empty": -1.4}, "HSE06-D3(BJ)": {"highest_filled": -6.39, "lowest_empty": -1.07}}}}, "precursor_on_the_clean_surfaces": {"Cu(111)": {"cell": "1.48 nm², 108 atoms before the gas, 3×3 k-points and 540 eV", "whole_molecule": {"held_by": "no bond or hydrogen bond, going by distances", "shortest_distances_Å": {"its H to the face's Cu": 1.98}, "bader_charge_of_the_bound_molecule_e": 0.03, "binding_energy_eV": {"r²SCAN+rVV10": -1.19, "rev-vdW-DF2": -0.87, "optB88-vdW": -1.08, "spread": "0.32 eV (27%)"}, "vibrations": "calculated", "desorption": {"log10_prefactor_per_second_at_250_C": 18.1, "log10_rate_constant_per_second": {"r²SCAN+rVV10": [4.6, 7.2, 9.0], "rev-vdW-DF2": [8.3, 10.2, 11.5], "optB88-vdW": [5.9, 8.3, 9.8], "spread": [3.7, 3.0, 2.5]}}}, "fastest_reaction_by_r²SCAN+rVV10_at_250_C": {"equation": "Hf(MeCp)₂Me(OMe) → C₁₄H₁₉HfO* + H*, by C–H scission", "doubts": ["Some of these results are doubtful; see the notes after them."], "sort": "scission of one of its C–H bonds", "lengths_at_its_top_Å": {"C–H, parting": 1.7}, "bader_charge_of_the_gas's_atoms_at_its_end_e": -0.62, "reaction_energy_eV": {"r²SCAN+rVV10": -1.23, "rev-vdW-DF2": -0.53, "optB88-vdW": -0.6, "spread": "0.70 eV (57%)"}, "vibrations": "calculated", "log10_prefactor_per_second_at_250_C": 10.9, "notes_on_the_results": {"doubts": ["By r²SCAN+rVV10 at 250 °C its H could return within a second, so its rate holds only if that H is carried off.", "Its reaction energy is that of a lower form of the product, to which no way was calculated."]}}, "other_reactions": [{"equation": "Hf(MeCp)₂Me(OMe) → Hf(MeCp)₂(OMe)* + Me*", "doubts": ["Some of these results are doubtful; see the notes after them."], "notes_on_the_results": {"doubts": ["Its top is a constrained structure, and no saddle.", "At 250 °C its product mostly falls back."]}}]}}, "comparison": {"about": "These are calculated steps on ideal slabs, and no forecast of whether or where a film grows, even where the methods agree. A rule that we built on such steps called 22 of 50 published cases of selective deposition rightly (44%), where always saying “no selectivity” gets 25. What follows comes from the same states as the rates above. The precursor's uptake is how often an empty site gains it for at least a second. Where the bound molecule stays that long, every collision is assumed to count, less any that a calculated saddle before that state turns back. Otherwise it's the collisions times the chance of its likeliest reaction that leaves its central atom there. It has a range where a product can fall back or carry that atom off, or where the whole molecule, if it ignored its neighbours, would fill most sites but leaves within a second, as the further step that uses that state up takes a second or no time. Where r²SCAN+rVV10 has a by-product leave within that second, its calculated exit is the further step, and gives no range.", "log10_of_the_precursor's_uptake_on_Cu(111)_over_that_on_HfO₂": {"r²SCAN+rVV10": ["-5.3 to 1.2", "-3.3 to 1.7", "-2.9 to 1.4"], "rev-vdW-DF2": ["-7.8 to 0.4", "-6.5 to 0.2", "-5.3 to 0.3"], "optB88-vdW": ["-10.3 to -1.0", "-9.7 to -0.9", "-6.5 to -0.9"], "spread": [5.0, 6.4, 3.6]}, "at_250_C": "By r²SCAN+rVV10, on Cu(111) the precursor is taken up by reacting (Hf(MeCp)₂Me(OMe) → C₁₄H₁₉HfO* + H*, by C–H scission), at about 10^-2 s⁻¹, or at very roughly 10^3 s⁻¹ if the product of another path (Hf(MeCp)₂Me(OMe) → Hf(MeCp)₂(OMe)* + Me*), which can fall back, is used up at once. On Cu(111) that holds only if the H that it loses doesn't return. On HfO₂ the precursor is taken up by reacting (O–H* + Hf(MeCp)₂Me(OMe) → O–Hf(MeCp)₂Me* + MeOH), at about 10^1 s⁻¹. On HfO₂ that reaction may have an easier way than the one that is given, so the rate may be too low. Its calculated uptake is left undecided between the two by all 3 methods."}, "run_times": {"about": "Measured hours of all the calculations that this pair draws on, most of which other records share. A card is a GPU.", "programs": ["dft", "dft", "PET-MAD-S 1.6.0", "dft-python", "simple-dftd3 1.7"], "r²SCAN+rVV10": {"core_hours": 1791.43}, "rev-vdW-DF2": {"core_hours": 76.18}, "optB88-vdW": {"core_hours": 63.87}, "HSE06-D3(BJ)": {"core_hours": 7.46, "card_hours": 0.09}, "ωB97M-V": {"core_hours": 12.96, "card_hours": 0.24}, "searches, and other runs": {"core_hours": 276.69, "card_hours": 0.11}}}